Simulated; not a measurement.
{"formula": "Ti6MoAl3", "space_group": "P2_1/m", "property": "magnetic ground state among collinear orders", "method": {"name": "r²SCAN", "program": "dft", "known_error": "On metals with no moment on V to Ni or in an f shell in our tests, it told rightly whether a magnet has a net moment or is an antiferromagnet in 4 of 7, gave moments to 7 of 18 that have no magnetic order, and made weak magnets' moments several times too large. Its competing phases and elements may have used any of our builds. Put on one zero, their energies agreed within 0.13 meV per atom in nine of ten, but about one magnetic run in fifty ended in another state."}, "notes": ["The moments are spins alone, and a site's is that within a sphere whose radius is about 0.4 of its atom's shortest bond.", "A label such as Ti1 counts that element's sites, in the structure's order.", "r²SCAN can give a metal moments that are too large, or that the real one lacks, and can choose the wrong order."], "caution": "Some of these results are doubtful; see the notes after them.", "structure": {"cell": {"a": 7.682, "b": 4.597, "c": 9.806, "beta": 109}, "sites": [["Ti", "2e", 0.0424, 0.25, 0.4128], ["Ti", "2e", 0.2632, 0.25, 0.0108], ["Ti", "2e", 0.3487, 0.25, 0.3163], ["Ti", "2e", 0.4277, 0.25, 0.6162], ["Ti", "2e", 0.6418, 0.25, 0.2008], ["Ti", "2e", 0.8401, 0.25, 0.8171], ["Mo", "2e", 0.5482, 0.25, 0.8993], ["Al", "2e", 0.1396, 0.25, 0.718], ["Al", "2e", 0.7338, 0.25, 0.5198], ["Al", "2e", 0.9498, 0.25, 0.1128]], "relaxed_in": "r²SCAN", "starting_structure": "a calculated one from the Alexandria database"}, "values": {"magnetic_order": "antiferromagnetic", "kind_of_order_is_decided_in_this_method": true, "net_moment_μB_per_formula_unit": 0.0, "site_moments_μB": {"Ti1": [0.07, -0.07], "Ti2": [0.11, -0.11], "Ti3": [1.03, -1.03], "Ti4": [0.13, -0.13], "Ti5": [0.11, -0.11], "Ti6": [0.17, -0.17], "Mo": [0.08, -0.08]}, "list_of_orders": [{"order": "spins opposed in none of the Ti3–Ti3 pairs at 4.36 Å, all at 7.11 Å and all at 7.54 Å", "energy_meV_per_magnetic_atom": -5.1}, {"order": "spins opposed in none of the Ti3–Ti3 pairs at 4.36 Å, none at 7.11 Å and all at 7.54 Å", "energy_meV_per_magnetic_atom": -1.1}, {"order": "parallel spins", "energy_meV_per_magnetic_atom": 0}, {"order": "spins opposed in none of the Ti3–Ti3 pairs at 4.36 Å, all at 7.11 Å and none at 7.54 Å", "energy_meV_per_magnetic_atom": 0.2}, {"order": "the ground state's order (spins opposed in all of the Ti3–Ti3 pairs at 4.36 Å, none at 7.11 Å and none at 7.54 Å)", "energy_meV_per_magnetic_atom": 2.7}]}, "ground_state": {"method": "r²SCAN", "program": "dft", "energy_above_hull_meV_per_atom": 45}, "notes_on_the_results": {"notes": ["By their coarse meshes of k-points, the list's energies can be several meV off.", "Spins are opposed in all of the Ti3–Ti3 pairs at 4.27 Å and in none at 4.60 Å. The spins form (001) layers 3.4 to 5.9 Å apart, two up and two down.", "This is the lowest state found from 12 collinear starts. The list's distances and energies, per magnetic atom, are from rougher runs with fewer k-points, on the structure relaxed from parallel spins. With the two compared states relaxed and with the full k-points, this state lies 27 meV per magnetic atom below parallel spins. The order that is lowest in the list ends 21 meV per magnetic atom above this one. The list leaves out further states, from +4.3 up. The atoms that count as magnetic here are 1/6 of the Ti.", "This order ends lower than in the list, after a relaxation that strains the crystal by up to 1.5% and shifts atoms by up to 0.12 Å."]}}